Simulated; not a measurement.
{"formula": "CsTl2CeCl6", "space_group": "P2_1/c", "property": "Bader charges", "method": {"name": "r²SCAN+U (U = 1 eV on Ce), with Bader's analysis of the density", "program": "our DFT code", "known_error": "In our tests on over 100 crystals, our DFT code's and VASP's mean charges of an element differed by 0.01 e in the median, and by about 0.3 e at most, in perchlorates, where our DFT code's match a calculation with all the electrons."}, "notes": ["A Bader charge is not an oxidation state: in a salt it's usually smaller, and in an alloy it also counts how the atoms share the space.", "Our own script averages the atoms' charges, and gives any maximum of the density on a bond between two like atoms of a non-metal or metalloid to those atoms.", "The values leave out spin–orbit coupling.", "The remaining notes are on the crystal's structure and ground state.", "In our tests on UO₂, CeO₂ and CeF₃, the gap in r²SCAN+U was about 1 to 3 eV too narrow (against the measured gaps in Chen and Kaltsoyannis, J. Phys. Chem. C 126, 11426, 2022; Lukens et al., Chemical Science, 2023; and Itoh et al., Journal of Luminescence, 2009).", "r²SCAN+U can choose the wrong magnetic order, or give one to a crystal that really has none."], "caution": "The crystal's structure or ground state is in some doubt; see the notes after the results.", "values": {"mean_charges_e": {"Cs": 0.89, "Tl": 0.76, "Ce": 2.1, "Cl": -0.75}, "mean_basin_volumes_Å3": {"Cs": 39.9, "Tl": 34.1, "Ce": 20.1, "Cl": 36.0}}, "structure": {"cell": {"a": 7.559, "b": 8.74, "c": 12.854, "beta": 121.72}, "sites": [["Cs", "2a", 0, 0, 0], ["Tl", "4e", 0.2038, 0.0566, 0.7253], ["Ce", "2d", 0.5, 0, 0.5], ["Cl", "4e", 0.155, 0.1509, 0.4708], ["Cl", "4e", 0.2347, 0.7466, 0.8852], ["Cl", "4e", 0.4306, 0.1092, 0.2791]], "relaxed_in": "r²SCAN+U (U = 1 eV on Ce)", "starting_structure": "a calculated one from the Alexandria database"}, "ground_state": {"method": "r²SCAN+U", "program": "our DFT code", "energy_above_hull_meV_per_atom": 32, "magnetic_order": "ferromagnetic", "kind_of_order_is_decided_in_this_method": false}, "notes_on_the_results": {"notes": ["The basins leave out 5% of the cell, where the density is under 0.001 electrons per bohr³.", "The remaining notes are on the crystal's structure and ground state.", "The magnetic order is undecided, since the lowest states are too close to rank with confidence. The spins lie 7.6 Å or more apart and hardly couple, so they would be paramagnetic at all but the lowest temperatures."]}, "run_times": {"this_property": ["Our DFT code, r²SCAN+U single point with Bader charges (20 atoms, 60 k-points, spin-polarised): 94 s on 16 vCPUs (Intel Xeon)."]}}